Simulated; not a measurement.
{"formula": "ZnBe2Se3", "space_group": "Cc", "property": "elastic stiffness", "method": {"name": "r²SCAN, from the stresses under strains of about 1% with the atoms relaxed, at 0 K", "program": "dft", "known_error": "In our tests of r²SCAN on semiconductors and insulators without moments, the bulk modulus was typically 6% from the measured one (167 crystals), and the shear modulus 4%, mostly too high (57)."}, "notes": ["The constants are the independent ones, in Voigt's notation, with x along a and y in the plane of a and b.", "The first three moduli are a polycrystal's, as Hill's means of Reuss's and Voigt's bounds, and they give the sound speeds and the Debye temperature. The hydrostatic bulk modulus is a single crystal's, in the limit of zero pressure. The minimum conductivity is Cahill's estimate of what vibrations alone would carry in the same solid fully disordered, at high temperature, and isn't the crystal's.", "An elastically stable crystal can still have unstable vibrations.", "The remaining notes are on the crystal's structure and ground state.", "The gap in r²SCAN is typically 20 to 30% too narrow, by our tests."], "structure": {"cell": {"a": 6.517, "b": 11.322, "c": 6.505, "beta": 109.1}, "sites": [["Zn", "4a", 0, 0.0863, 0], ["Be", "4a", 0.0002, 0.4167, 0.9986], ["Be", "4a", 0.498, 0.2457, 0.998], ["Se", "4a", 0.3606, 0.4049, 0.1066], ["Se", "4a", 0.3651, 0.2379, 0.6299], ["Se", "4a", 0.3952, 0.0817, 0.1318]], "relaxed_in": "r²SCAN", "starting_structure": "a calculated one from the Alexandria database"}, "values": {"bulk_modulus_GPa": 74.2, "shear_modulus_GPa": 45.6, "young_modulus_GPa": 114, "poisson_ratio": 0.25, "elastically_stable": true, "elastic_constants_GPa": {"C11": 144, "C12": 44.7, "C13": 34.9, "C22": 145, "C23": 35.1, "C33": 150, "C44": 40.7, "C55": 39.8, "C66": 49.7, "C15": 13.2, "C25": -12.3, "C35": 0.9, "C46": -12.5}, "density_g_per_cm3": 4.69, "hydrostatic_bulk_modulus_GPa": 74.2, "bulk_modulus_bounds_GPa": [74.2, 74.2], "shear_modulus_bounds_GPa": [43.5, 47.6], "universal_anisotropy_index": 0.47, "bulk_over_shear_modulus": 1.63, "young_moduli_along_x_y_z_GPa": [119, 120, 137], "linear_compressibilities_along_x_y_z_per_TPa": [4.49, 4.38, 4.61], "longitudinal_sound_speed_km_per_s": 5.36, "transverse_sound_speed_km_per_s": 3.12, "mean_sound_speed_km_per_s": 3.46, "debye_temperature_K": 387, "minimum_lattice_thermal_conductivity_W_per_m_K": 0.91}, "ground_state": {"method": "r²SCAN", "program": "dft", "energy_above_hull_meV_per_atom": 14, "magnetic_order": "none"}, "run_times": {"this_property": ["r²SCAN relaxation in a fixed cell for the elastic constants, 8 runs (12 atoms, 100 k-points): from 12 s (3 steps) to 27 s (4 steps) on 16 vCPUs (AMD EPYC), summing to 2.5 min."]}}